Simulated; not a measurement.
{"formula": "CaYCuTe3", "space_group": "P2_1/m", "property": "effective masses", "method": {"name": "r²SCAN+rVV10 without spin–orbit coupling or phonons, as the bare bands' conductivity masses, averaged over each edge's carriers at 300 K", "program": "The DFT code and BoltzTraP2 26.3.1", "known_error": "In our tests against HSE06 with spin–orbit coupling, r²SCAN's mean masses were 8% off for the electrons of 12 semiconductors and 13% off for the holes of nine, which were mostly too light."}, "notes": ["A carrier's mass is the harmonic mean over directions.", "The distance to the next band is the least at one k-point, among the states within 0.1 eV of the edge.", "Spin–orbit coupling on its heavy atoms can change the masses markedly.", "Coordinates of k are in the reciprocal axes of the conventional cell.", "The remaining notes are on the crystal's structure and ground state.", "r²SCAN+rVV10 puts Cu's and Ag's filled d levels too high, so such a compound's gap is typically 0.6 to 1.1 eV too narrow, and can close."], "values": {"electron_mass_mₑ": 0.4, "electron_masses_by_direction_mₑ": {"along b": 0.25, "along a": 0.28, "normal to the ab plane": 22}, "electron_density_of_states_mass_mₑ": 0.79, "effective_density_of_conduction_states_at_300_K_per_cm3": 1.8e+19, "conduction_bottom_at": "zone-boundary point k = (0, 0, 0.5)", "distance_to_the_next_conduction_band_eV": 0.37, "hole_mass_mₑ": 0.6, "hole_masses_by_direction_mₑ": {"along b": 0.23, "at 22° from [101]": 2.3, "at 13° from [10−1]": 7.3}, "hole_density_of_states_mass_mₑ": 1.3, "effective_density_of_valence_states_at_300_K_per_cm3": 3.6e+19, "valence_top_at": "Γ", "distance_to_the_next_valence_band_eV": 0.16}, "structure": {"cell": {"a": 8.533, "b": 4.222, "c": 9.896, "beta": 102.46}, "sites": [["Ca", "2e", 0.1953, 0.25, 0.2737], ["Y", "2e", 0.6775, 0.25, 0.1677], ["Cu", "2e", 0.073, 0.25, 0.579], ["Te", "2e", 0.0748, 0.25, 0.8493], ["Te", "2e", 0.5844, 0.25, 0.8435], ["Te", "2e", 0.7567, 0.25, 0.4793]], "relaxed_in": "r²SCAN+rVV10", "starting_structure": "a calculated one from the Alexandria database"}, "ground_state": {"method": "r²SCAN+rVV10", "program": "dft", "energy_above_hull_meV_per_atom": 18, "magnetic_order": "none"}, "run_times": {"this_property": ["r²SCAN+rVV10 single point with band energies, 6 runs (12 atoms, 72 k-points): from 14 s (bands at 48 k-points) to 31 s (bands at 320 k-points) on 16 vCPUs (AMD EPYC), summing to 2.3 min.", "BoltzTraP2, band interpolation and Boltzmann transport (12 atoms, 4 bands, 674 irreducible k-points): 21 s on 4 vCPUs (AMD EPYC).", "Together these used 38 vCPU-minutes."]}}